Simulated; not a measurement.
{"formula": "BaMoO4", "space_group": "I4_1/a", "property": "the optical frequencies, with the atoms that move in each", "method": {"name": "lattice dynamics at Γ, starting from the crystal as relaxed in PBE+D3", "program": "our DFT code", "run_in": "PBE+D3", "as_run": ["Our DFT code calculated the vibrations at Γ by perturbation theory in PBE+D3, for the relaxed crystal."], "in_general": "The harmonic frequencies at the zone centre of the primitive cell are calculated in the ground state's own method and magnetic order, for a metal or an insulator. They leave out the longitudinal shift, anharmonicity and the rest of the zone, so they can't show that a crystal is stable. Against 15 or more crystals' measurements, r²SCAN's and HSE06's highest frequency was typically 2 or 3% off, more if soft. Our DFT code gives the force constants, or VASP the forces on displaced atoms, from which our own scripts take them. The scripts impose the crystal's symmetry and the acoustic sum rule, and find the modes."}, "notes": ["Our DFT code calculated the vibrations at Γ by perturbation theory in PBE+D3, for the relaxed crystal."], "structure": {"origin_choice": 2, "cell": {"a": 5.614, "c": 12.783}, "sites": [["Ba", "4a", 0, 0.25, 0.125], ["Mo", "4b", 0, 0.25, 0.625], ["O", "16f", 0.121, 0.0161, 0.7026]], "relaxed_in": "PBE+D3", "starting_structure": "a measured one from the Crystallography Open Database"}, "values": {"lowest_optical_vibration_at_Γ_in_cm⁻¹": 78, "highest_vibration_at_Γ_without_the_longitudinal_shift_in_cm⁻¹": 882}, "notes_on_the_results": {"notes": ["Optical vibrations at Γ in cm⁻¹, each with the element that has the largest share of its kinetic energy: 78 (×2, 71% Ba), 79 (52% Mo), 98 (×2, 63% O), 108 (×2, 40% Mo), 121 (53% Ba), 130 (73% Ba), 138 (×2, 56% O), 147 (100% O), 188 (×2, 83% O), 200 (100% O), 274 (85% O), 308 (×2, 82% O), 312 (100% O), 315 (100% O), 338 (92% O), 350 (×2, 89% O), 362 (97% O), 365 (100% O), 782 (×2, 78% O), 785 (81% O), 795 (×2, 78% O), 823 (78% O), 880 (100% O), 882 (100% O). In a polar crystal these are the transverse frequencies.", "Each element's frequency in cm⁻¹, if one of its atoms moved in every primitive cell, all in step, with the other atoms held, as a root mean square over sites and directions: Ba 97, Mo 396 and O 487. The root mean square of all the frequencies at Γ, with the three acoustic ones as zero, is 431 cm⁻¹."]}, "run_times": {"this_calculation": ["Our DFT code, PBE+D3 DFPT Γ-point phonons with their ground state (12 atoms, 4×4×4 k-mesh): 21 s on 16 vCPUs (Intel Xeon)."]}}